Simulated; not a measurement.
{"formula": "Ac2GeTe", "space_group": "R-3m", "property": "Bader charges", "method": {"name": "r²SCAN+rVV10, with Bader's analysis of the density", "program": "our DFT code", "known_error": "In our tests on over 100 crystals, our DFT code's and VASP's mean charges of an element differed by 0.01 e in the median, and by about 0.3 e at most, in perchlorates, where our DFT code's match a calculation with all the electrons."}, "notes": ["A Bader charge is not an oxidation state: in a salt it's usually smaller, and in an alloy it also counts how the atoms share the space.", "Our own script averages the atoms' charges, and gives any maximum of the density on a bond between two like atoms of a non-metal or metalloid to those atoms.", "Electrons between the atoms, as in an electride, count as an atom's unless the density has a maximum there.", "The values leave out spin–orbit coupling."], "caution": "The crystal's structure or ground state is in some doubt; see the notes after the results.", "values": {"mean_charges_e": {"Ac": 1.74, "Ge": -2.08, "Te": -1.4}, "mean_basin_volumes_Å3": {"Ac": 28.5, "Ge": 41.5, "Te": 47.4}}, "structure": {"cell": {"a": 4.657, "c": 23.304}, "sites": [["Ac", "6c", 0, 0, 0.2592], ["Ge", "3a", 0, 0, 0], ["Te", "3b", 0, 0, 0.5]], "relaxed_in": "r²SCAN+rVV10", "starting_structure": "a calculated one from the Alexandria database"}, "ground_state": {"method": "r²SCAN+rVV10", "program": "our DFT code", "energy_above_hull_meV_per_atom": 0, "magnetic_order": "none"}, "notes_on_the_results": {"notes": ["The remaining notes are on the crystal's structure and ground state.", "The ground state's bands, in r²SCAN+rVV10, touch or overlap only slightly, and that functional can close a real gap."]}, "run_times": {"this_property": ["Our DFT code, r²SCAN+rVV10 single point with Bader charges (4 atoms, 1,372 k-points): 50 s on 4 vCPUs (Intel Xeon)."]}}